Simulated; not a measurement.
{"formula": "Cd0.5Mg0.5GeAs2", "space_group": "I-42d", "property": "random alloy", "of": {"alloy": "Cd1-xMgxGeAs2", "x": 0.5}, "method": {"name": "r²SCAN+rVV10 on a special quasirandom cell of 96 atoms, at 0 K and without the entropy of mixing; the gap is HSE06's without spin–orbit coupling, self-consistent on one k-point, plus what a dense mesh adds in the end members, and with degenerate band edges averaged", "program": "The DFT code, and icet 4.0 for the arrangement", "known_error": "In our tests on 14 alloys of tetrahedral semiconductors, the gap (with spin–orbit coupling, where that was calculated) was on average 0.2 eV narrower than the measured one (mostly at low temperature); outside the nitrides the bowing was on average 0.1 eV off, and usually too small; and six alloys' interaction parameters lay on average 0.03 eV from those fitted to phase diagrams, usually above."}, "notes": ["The distances are means over each shared site's 4 nearest atoms."], "values": {"band_gap_eV": 1.03, "band_gap_with_spin_orbit_eV": null, "gap_type": "direct", "valence_top_at": "Γ", "conduction_bottom_at": "Γ", "bowing_at_this_x_eV": 0.05, "end_members_gaps_in_this_structure_eV": {"CdGeAs2": 0.52, "MgGeAs2": 1.57}, "mixing_energy_meV_per_atom": -0.3, "interaction_parameter_eV_per_shared_site": -0.005, "formation_energy_eV_per_atom": -0.239, "density_g_per_cm3": 4.9, "volume_Å3_per_atom": 24.66, "volume_above_vegards_law_percent": 0.0, "mean_nearest_neighbour_distances_Å": {"Cd–As": 2.64, "Mg–As": 2.6}}, "structure": {"cell": {"a": 5.951, "c": 11.142}, "sites": [[{"Cd": 0.5, "Mg": 0.5}, "4a", 0, 0, 0], ["Ge", "4b", 0, 0, 0.5], ["As", "8d", 0.2768, 0.25, 0.125]], "relaxed_in": "r²SCAN+rVV10", "starting_structure": "one between the relaxed CdGeAs2 and MgGeAs2, both begun in the structure of CdGeAs2, which is a calculated one from the Materials Project"}, "ground_state": {"method": "r²SCAN+rVV10", "program": "dft", "energy_above_hull_meV_per_atom": 6}, "notes_on_the_results": {"notes": ["The gap with spin–orbit coupling has no value, since an end member's gap in r²SCAN+rVV10 is too narrow for the coupling's change to be told. Taken as it stands, the coupling's change of −0.05 eV would give 0.98 eV.", "Among measured and predicted phases the hull is of CdGeAs2 (I-42d), Mg3As2 (Ia-3), GeAs (C2/m) and GeAs2 (Pbam), and lies 6 meV per atom below the end members in this structure, from which the mixing energy is taken.", "The structure is the supercell's average, in CdGeAs2's symmetry, and the atoms lie up to 0.06 Å from its sites. A learned potential took the relaxation's first steps, and DFT finished it.", "The formation energy is relative to hcp Cd, hcp Mg, diamond Ge and grey As."]}, "run_times": {"this_property": ["r²SCAN+rVV10 single point, 5 runs (8 atoms): from 4 s (75 k-points, light settings) to 9 s (256 k-points) on 4 vCPUs (AMD EPYC), summing to 35 s.", "r²SCAN+rVV10 relaxation (8 atoms, 200 k-points, 5 steps): 9 s on 16 vCPUs (AMD EPYC).", "r²SCAN+rVV10 single point with band energies, 3 runs (8 atoms, 147 k-points): from 8 s (bands at 3 k-points) to 13 s (bands at 70 k-points) on 4 vCPUs (AMD EPYC), summing to 30 s.", "The learned potential PET-MAD, first guess at the structure, which DFT may not use (8 atoms): 17 s on 4 vCPUs (AMD EPYC).", "r²SCAN+rVV10 single point, 4 runs (8 atoms): from 10 s (200 k-points) to 14 s (96 k-points) on 4 vCPUs (AMD EPYC), summing to 49 s.", "r²SCAN+rVV10 relaxation (8 atoms, 75 k-points, 5 steps): 11 s on 4 vCPUs (AMD EPYC).", "r²SCAN+rVV10 relaxation (96 atoms, 2×2×2 k-mesh, 4 steps): 2.2 min on 16 vCPUs (AMD EPYC).", "r²SCAN+rVV10 single point with band energies, 4 runs (8 atoms): from 8 s (12 k-points, bands at 4 k-points) to 14 s (75 k-points, bands at 49 k-points) on 4 vCPUs (AMD EPYC), summing to 40 s.", "r²SCAN+rVV10 single point with band energies (96 atoms, 1 k-point, bands at 1 k-point): 28 s on 16 vCPUs (AMD EPYC).", "The learned potential PET-MAD, relaxations of the shaken end members, with the choice of their supercell (96 atoms): 58 s on 4 vCPUs (AMD EPYC).", "HSE06 single point with band energies, 4 runs (8 atoms, bands at 4 k-points): from 19 s (12 k-points) to 30 s (75 k-points) on 16 vCPUs (AMD EPYC), summing to 94 s.", "icet and the learned potential PET-MAD, search for a special quasirandom structure, and its relaxation to start DFT from (96 atoms): 47 s on 4 vCPUs (AMD EPYC).", "r²SCAN+rVV10+SOC single point with band energies, 2 runs (8 atoms, 12 k-points, bands at 4 k-points): 20 to 24 s each on 4 vCPUs (AMD EPYC).", "HSE06 single point with unfolded bands (96 atoms, 1 k-point, bands at 1 k-point): 23 min on 32 vCPUs (AMD EPYC).", "Together these used 14 vCPU-hours.", "Its runs, timed or not, include those on its pure end members."]}}